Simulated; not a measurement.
{"formula": "Ti8CrBi2", "space_group": "Immm", "property": "plasma frequency and Fermi velocity", "method": {"name": "r²SCAN", "program": "The DFT code and BoltzTraP2 26.3.1", "known_error": "In our tests on 28 metals, its plasma frequencies missed the measured ones by 13% in the median and were mostly too high, most of all in the magnets Fe and FeSn, at 1.7 and 2.6 times the measured."}, "notes": ["BoltzTraP2 interpolated the bands from 632 irreducible k-points. The sums over the Fermi surface are at 300 K, without spin–orbit coupling. The plasma frequency is Drude's, unscreened. All electrons are taken to have one mean free path λ, which isn't calculated. Correlations that make electrons heavier are left out.", "These are the figures of the magnetic order that is given, and can change much with that order.", "The remaining notes are on the crystal's structure and ground state.", "r²SCAN puts the magnetic metals Cr, Fe and Co too low in energy beside many of their compounds, so one that has been made can seem unstable, most of all where that element is among its competing phases.", "r²SCAN can give a metal moments that are too large, or that the real one lacks, and can choose the wrong order."], "values": {"plasma_frequency_eV": 1.77, "rms_fermi_velocity_1e5_m_per_s": 1.86, "resistivity_times_mean_free_path_1e-16_ohm_m2": 32.1, "lowest_plasma_frequency_eV": 1.53, "highest_plasma_frequency_eV": 2.13, "resistivity_times_mean_free_path_along_best_axis_1e-16_ohm_m2": 24.6, "resistivity_times_mean_free_path_along_worst_axis_1e-16_ohm_m2": 39.2}, "structure": {"cell": {"a": 4.782, "b": 6.232, "c": 13.398}, "sites": [["Ti", "4g", 0, 0.2546, 0], ["Ti", "4i", 0, 0, 0.1649], ["Ti", "8l", 0, 0.2352, 0.3804], ["Cr", "2b", 0, 0.5, 0.5], ["Bi", "4j", 0.5, 0, 0.3085]], "relaxed_in": "r²SCAN", "starting_structure": "a calculated one from the Alexandria database"}, "ground_state": {"method": "r²SCAN", "program": "dft", "energy_above_hull_meV_per_atom": 91, "magnetic_order": "antiferromagnetic"}, "notes_on_the_results": {"notes": ["The plasma frequency is 2.13 eV along b, 1.58 along a and 1.53 along c, with a root mean square of 1.77. On their own k-mesh, these sums have 0.63 states per eV and atom at the Fermi level.", "The resistivity times λ is 24.6 × 10⁻¹⁶ Ω m² along b, 36.5 along a and 39.2 along c, with a harmonic mean of 32.1."]}, "run_times": {"this_property": ["r²SCAN single point with band energies, 8 runs (22 atoms, 240 k-points, spin-polarised): from 72 s (bands at 316 k-points) to 6.5 min (bands at 320 k-points) on 16 vCPUs, summing to 21 min.", "BoltzTraP2, band interpolation and Boltzmann transport, 4 runs (22 atoms, 26 bands): from 4 s (46 irreducible k-points) to 11 s (632 irreducible k-points) on 4 vCPUs (AMD EPYC), summing to 28 s.", "Together these used 5.7 vCPU-hours."]}}